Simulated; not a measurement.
{"formula": "YScW2N6", "space_group": "C2/c", "property": "relaxed structure and formation energy", "method": {"name": "r²SCAN", "program": "our DFT code", "known_error": "On compounds other than oxides and halides in our tests, it missed measured formation enthalpies by 0.06 eV per atom and volumes by 1.6% on average. Its competing phases and elements may have used one too. Put on one zero, their energies agreed within 0.13 meV per atom in nine of ten, but about one magnetic run in fifty ended in another state."}, "notes": ["A learned potential took the relaxation's first steps, and DFT finished it. No distortion of lower symmetry was looked for, except any that an order of spins or orbitals brings, so the crystal may be unstable against one.", "The values with spin–orbit coupling rest on a further run, with no atom moved. All the others leave it out. In our tests on six compounds, our DFT code and VASP differed by 0.01 eV per atom on average in the coupling's effect on the formation energy.", "The hull is built from a list of measured and predicted phases of these elements, in the same method. Most of those were relaxed by a learned potential and then loosely by DFT, which in a few left the potential's cell as it was.", "In our tests the cohesive energies of 22 transition metals missed by 0.4 eV per atom on average, and a compound carries its elements' errors in proportion.", "A label such as N1 counts that element's sites, in the structure's order.", "The formation energy is relative to hcp Y (ferromagnetic in r²SCAN, unlike the real metal; the moments lower that metal by about 40 meV per Y atom), hcp Sc (ferromagnetic in r²SCAN, unlike the real metal; the moments lower that metal by about 40 meV per Sc atom), bcc W and N₂ molecules.", "Our list of phases has no other structure of this formula, so none was compared.", "The gap in r²SCAN is typically 20 to 30% too narrow, by our tests."], "values": {"formation_energy_eV_per_atom": -1.153, "energy_above_hull_meV_per_atom": 35, "cohesive_energy_eV_per_atom": 6.43, "band_gap_eV": 2.28, "gap_is_direct": false, "least_direct_gap_eV": 2.35, "density_g_per_cm3": 6.48, "volume_Å3_per_atom": 15.0, "magnetic_order": "none", "formation_energy_with_spin_orbit_eV_per_atom": -1.142, "band_gap_with_spin_orbit_eV": 2.26, "least_direct_gap_with_spin_orbit_eV": 2.33, "dimensions_of_bonding": 3, "is_polar": false, "nearest_neighbours_Å": {"W–N": 1.78, "Sc–N": 2.18, "Y–N": 2.27}, "neighbours": {"Y": "6 N (2 at 2.27, 2 at 2.38 and 2 at 2.47 Å), 3 Sc (1 at 3.47 and 2 at 3.52 Å), 2 Y at 3.59 Å and 4 W (2 at 3.60 and 2 at 3.67 Å) [YN₆ octahedron, angles 77 to 100°]", "Sc": "6 N (2 at 2.18, 2 at 2.28 and 2 at 2.34 Å), 2 W at 3.05 Å and 3 Y (1 at 3.47 and 2 at 3.52 Å)", "W": "4 N at 1.78 to 1.93 Å, 1 Sc at 3.05 Å, 2 W at 3.50 Å and 2 Y at 3.60 and 3.67 Å [WN₄ tetrahedron, angles 97 to 114°; 1 more Sc at 3.62 Å]", "N1": "1 W at 1.86 Å, 1 Sc at 2.18 Å and 2 Y at 2.38 and 2.47 Å", "N2": "1 W at 1.78 Å, 1 Y at 2.27 Å and 1 Sc at 2.28 Å", "N3": "2 W at 1.87 and 1.93 Å (134° apart) and 1 Sc at 2.34 Å"}, "lowest_mixture_of_other_formulas": [{"formula": "YWN3", "space_group": "Pnma", "share_of_atoms": 0.5, "formation_energy_eV_per_atom": -1.223, "structure_is_from": "our own calculations"}, {"formula": "W2N3", "space_group": "Cm", "share_of_atoms": 0.25, "formation_energy_eV_per_atom": -0.562, "structure_is_from": "the Materials Project"}, {"formula": "ScN", "space_group": "Fm-3m", "share_of_atoms": 0.2, "formation_energy_eV_per_atom": -2.18, "structure_is_from": "the Materials Project"}, {"formula": "N2", "space_group": "Pa-3", "share_of_atoms": 0.05, "formation_energy_eV_per_atom": -0.016, "structure_is_from": "the Materials Project"}], "energy_above_that_mixture_meV_per_atom": 35}, "structure": {"cell": {"a": 11.277, "b": 9.448, "c": 6.204, "beta": 114.81}, "sites": [["Y", "4e", 0, 0.0959, 0.25], ["Sc", "4e", 0, 0.7289, 0.25], ["W", "8f", 0.2064, 0.4146, 0.187], ["N", "8f", 0.1131, 0.1084, 0.6708], ["N", "8f", 0.1223, 0.2504, 0.1483], ["N", "8f", 0.145, 0.462, 0.8657]], "relaxed_in": "r²SCAN", "before_relaxation": {"source": "a calculated one from the Alexandria database", "space_group": "C2/c", "cell": {"a": 11.373, "b": 9.555, "c": 6.241, "beta": 114.96}, "sites": [["Y", "4e", 0, 0.0962, 0.25], ["Sc", "4e", 0, 0.7302, 0.25], ["W", "8f", 0.2061, 0.4152, 0.1844], ["N", "8f", 0.1127, 0.1081, 0.6714], ["N", "8f", 0.1211, 0.2517, 0.1492], ["N", "8f", 0.1447, 0.4597, 0.8609]]}}, "notes_on_the_results": {"notes": ["Through its 6 N, Y shares edges with 2 Y and 3 Sc, and corners with 6 W. Through its 6 N, Sc shares edges with 3 Y and 2 W, and corners with 4 W. Through its 4 N, W shares an edge with 1 Sc, and corners with 3 Y, 2 Sc and 2 W (W–N–W 134°).", "No moments survive from a start with parallel spins.", "The band gap is indirect, from a point near k = (0, 0.33, 0) to a point near k = (0, 0.67, 0). At their nearest, the two edges' k-points lie 0.22 Å⁻¹ apart. The least direct gap lies at a point near k = (0, 0.55, 0). Here k is in the reciprocal axes of the conventional cell."]}, "run_times": {"relaxation_and_ground_state": ["The learned potential PET-MAD, first guess at the structure, which DFT may not use (20 atoms): 21 s on 4 vCPUs (AMD EPYC).", "Our DFT code, r²SCAN single point, 2 runs (20 atoms): 11 s (24 k-points) and 23 s (32 k-points, spin-polarised) on 4 vCPUs (AMD EPYC).", "Our DFT code, r²SCAN single point (20 atoms, 120 k-points): 12 s on 16 vCPUs (AMD EPYC).", "Our DFT code, r²SCAN relaxation (20 atoms, 32 k-points, 7 steps): 11 s on 16 vCPUs (AMD EPYC).", "Our DFT code, r²SCAN single point with band energies, 2 runs (20 atoms, 32 k-points): 6 s (bands at 27 k-points) and 17 s (bands at 85 k-points) on 16 vCPUs (AMD EPYC).", "Our DFT code, r²SCAN single point with band energies (20 atoms, 32 k-points, bands at 9 k-points): 15 s on 4 vCPUs (AMD EPYC).", "Our DFT code, r²SCAN+SOC single point with band energies (20 atoms, 24 k-points, bands at 11 k-points): 14 s on 16 vCPUs (AMD EPYC).", "Together these used 21 vCPU-minutes."]}}